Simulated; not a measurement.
{"formula": "LaNbO4", "space_group": "P2/c", "property": "spin–orbit splittings at the band edges", "method": {"name": "r²SCAN with spin–orbit coupling", "program": "dft", "known_error": "In our tests on 11 semiconductors with no atom heavier than tellurium, r²SCAN's split-off energies were typically 5% under the measured ones (in Carrier and Wei, arXiv:cond-mat/0403409), while its gaps are usually too narrow, and its spin splittings have had only one test against measurement (Sakano et al., arXiv:1205.3005)."}, "notes": ["The bands, and so the gap, were made self-consistent with spin–orbit coupling, with no atom moved.", "The crystal has an inversion, which with time reversal keeps every level twofold, so no band's spins are split.", "Coordinates of k are in the reciprocal axes of the conventional cell.", "The remaining notes are on the crystal's structure and ground state.", "In a wide-gap oxide of Ti, V, Nb, Ta, Mo or W, the gap in r²SCAN is typically 0 to 15% below the measured edge of absorption, by our tests."], "caution": "The crystal's structure or ground state is in some doubt; see the notes after the results.", "structure": {"cell": {"a": 5.299, "b": 5.711, "c": 5.496, "beta": 95.76}, "sites": [["La", "2e", 0, 0.2396, 0.25], ["Nb", "2f", 0.5, 0.69, 0.25], ["O", "4g", 0.2627, 0.0981, 0.6105], ["O", "4g", 0.275, 0.4393, 0.9834]], "relaxed_in": "r²SCAN", "starting_structure": "a calculated one from the Alexandria database"}, "values": {"r²SCAN_gap_without_the_coupling_eV": 3.87, "r²SCAN_gap_with_the_coupling_eV": 3.87, "valence_top_at": "Γ", "conduction_bottom_at": "near k = (0.38, 0.49, 0.35)", "valence_spin_splitting_meV": 0, "valence_spin_splitting_coefficient_α_eV_Å": 0, "conduction_spin_splitting_meV": 0, "conduction_spin_splitting_coefficient_α_eV_Å": 0}, "measured": ["Measured on LaNbO4 (monoclinic fergusonite, C2/c): band gap 4.35 eV (powder, UV-vis diffuse reflectance).", "Measured on LaNbO4 (C2/c): optical gap 4.35 eV (from a fit that allows for excitons, at an unstated temperature, by diffuse reflectance, on a powder)."], "ground_state": {"method": "r²SCAN", "program": "dft", "energy_above_hull_meV_per_atom": 7, "magnetic_order": "none"}, "notes_on_the_results": {"notes": ["Without the coupling, neither edge is a threefold level that lies clear of the other bands, so no split-off energy is given.", "The remaining notes are on the crystal's structure and ground state.", "The crystal lies 7 meV per atom above another structure of this formula, a measured one (COD 1525401) in space group C2/c."]}, "run_times": {"this_property": ["r²SCAN+SOC single point with band energies (12 atoms, 60 k-points, with a search for the band edges over many further k-points): 11 s on 16 vCPUs (AMD EPYC)."]}}